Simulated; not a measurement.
{"formula": "CoAl", "space_group": "Pm-3m", "property": "the elastic constants, and the bulk, shear and Young's moduli", "method": {"name": "small strains, starting from the crystal as relaxed in AM05", "program": "VASP 6.6.1", "run_in": "AM05", "as_run": ["VASP strained the relaxed crystal, in AM05."], "in_general": "The cell is strained slightly along each independent direction, its atoms are relaxed, and the elastic constants are read from the stresses, in the ground state's own method and magnetic order. The moduli are Hill's means for a dense polycrystal at 0 K. They say how a perfect crystal gives at first, and nothing of when it yields or breaks. Our DFT code, VASP or ABINIT gives the forces and stresses, and our own scripts fit the constants to them. Outside our DFT code they also relax the atoms, and they correct VASP's stress for its cutoff."}, "notes": ["VASP strained the relaxed crystal, in AM05."], "structure": {"cell": {"a": 2.823}, "sites": [["Co", "1a", 0, 0, 0], ["Al", "1b", 0.5, 0.5, 0.5]], "relaxed_in": "AM05", "starting_structure": "a calculated one from the Open Quantum Materials Database"}, "values": {"bulk_modulus_in_GPa": 195, "shear_modulus_in_GPa": 131, "Young's_modulus_in_GPa": 320}, "notes_on_the_results": {"notes": ["Elastic constants in GPa (atoms relaxed under strains of about 2%): C₁₁ = 328, C₁₂ = 129, C₄₄ = 156.", "A polycrystal, by Hill's mean: bulk modulus 195 GPa, shear modulus 131 GPa, Young's modulus 320 GPa, Poisson's ratio 0.23."]}, "run_times": {"this_calculation": ["The learned potential PET-OMat, finite-difference Hessian to precondition DFT's relaxation, 2 runs (2 atoms): 1 s each on 4 vCPUs (AMD EPYC).", "VASP, AM05 relaxation in a fixed cell for the elastic constants, 2 runs (2 atoms, 29×29×29 k-mesh, 1 step): 1.7 to 2.6 min each on 16 vCPUs (AMD EPYC).", "Together these used 69 vCPU-minutes."]}}